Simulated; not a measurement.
{"formula": "FeCmO3", "space_group": "Pnma", "property": "relaxed structure and formation energy", "method": {"name": "r²SCAN+U (U = 2.5 eV on Fe)", "program": "dft", "known_error": "On oxides and halides with a U in our tests, it missed measured formation enthalpies by 0.03 eV per atom and volumes by 1% on average."}, "notes": ["DFT took every step of the relaxation. No distortion of lower symmetry was looked for, except any that an order of spins or orbitals brings, so the crystal may be unstable against one.", "The values with spin–orbit coupling rest on a further run, with no atom moved and the spins started along c. All the others leave it out. With Pa to Cm we haven't tested the coupling's effect on the formation energy against measurement, and it can differ much between functionals and between programs.", "The hull is built from a list of measured and predicted phases of these elements, in the same method. Most of those were relaxed by a learned potential and then loosely by DFT, which in a few left the potential's cell as it was.", "The energies of the metals with a U, and of O₂, F₂ and Cl₂, each have a shift that is fitted to measured formation enthalpies.", "The density takes Cm's mass number as 247.", "A label such as O1 counts that element's sites, in the structure's order.", "Nearly all the compounds of Cm from which the hull is built are copies of like elements' compounds, so a missing competing phase is likelier than usual.", "Curium has no stable isotope, so this crystal is radioactive.", "In our tests on oxides, the gap in r²SCAN with a U missed measured ones by 0.5 eV on average, and was about as often too wide as too narrow.", "With spin–orbit coupling a gap in r²SCAN+U is usually too narrow, so it needn't be nearer the real one than the gap without.", "r²SCAN+U can choose the wrong magnetic order, or give one to a crystal that really has none."], "values": {"formation_energy_eV_per_atom": -2.718, "energy_above_hull_meV_per_atom": 0, "band_gap_eV": 2.56, "gap_is_direct": false, "least_direct_gap_eV": 2.57, "density_g_per_cm3": 9.84, "volume_Å3_per_atom": 11.84, "magnetic_order": "antiferromagnetic", "kind_of_order_is_decided_in_this_method": true, "net_moment_μB_per_formula_unit": 0.0, "formation_energy_with_spin_orbit_eV_per_atom": -2.703, "band_gap_with_spin_orbit_eV": 2.13, "dimensions_of_bonding": 3, "is_polar": false, "nearest_neighbours_Å": {"Fe–O": 2.01, "Cm–O": 2.32}, "neighbours": {"Fe": "6 O (2 at 2.01, 2 at 2.02 and 2 at 2.04 Å) [FeO₆ octahedron]", "Cm": "8 O at 2.32 to 2.74 Å [1 more O at 3.18 Å]", "O1": "2 Fe at 2.01 Å (149° apart) and 2 Cm at 2.32 and 2.41 Å", "O2": "2 Fe at 2.02 and 2.04 Å (149° apart) and 3 Cm (1 at 2.36, 1 at 2.57 and 1 at 2.74 Å)"}, "shortest_distances_of_other_pairs_Å": {"Fe–Cm": 3.16, "Cm–Cm": 3.8, "Fe–Fe": 3.88}, "lowest_mixture_of_other_formulas": [{"formula": "Fe5Cm3O12", "space_group": "Ia-3d", "share_of_atoms": 0.667, "formation_energy_eV_per_atom": -2.473, "structure_is_by_analogy": true}, {"formula": "FeCm3O6", "space_group": "Cmc2_1", "share_of_atoms": 0.333, "formation_energy_eV_per_atom": -3.152, "structure_is_by_analogy": true}], "energy_above_that_mixture_meV_per_atom": -19}, "structure": {"cell": {"a": 5.629, "b": 7.763, "c": 5.42}, "sites": [["Fe", "4a", 0, 0, 0], ["Cm", "4c", 0.0571, 0.25, 0.4854], ["O", "4c", 0.4718, 0.25, 0.595], ["O", "8d", 0.2032, 0.55, 0.7023]], "relaxed_in": "r²SCAN+U (U = 2.5 eV on Fe)", "before_relaxation": {"source": "a guess, made by putting other elements into another crystal's structure, with its cell estimated from like compounds, by learned potentials and a fit to DFT's volumes", "space_group": "Pnma", "cell": {"a": 5.702, "b": 7.739, "c": 5.373}, "sites": [["Fe", "4a", 0, 0, 0], ["Cm", "4c", 0.0623, 0.25, 0.4838], ["O", "4c", 0.4653, 0.25, 0.6028], ["O", "8d", 0.2, 0.5535, 0.6988]]}}, "notes_on_the_results": {"notes": ["Through its 6 O, Fe shares faces with 2 Cm, edges with 4 Cm, and corners with 6 Fe (Fe–O–Fe 149°) and 2 Cm. Through its 8 O, Cm shares faces with 2 Fe, edges with 4 Fe and 4 Cm, and corners with 2 Fe and 6 Cm.", "The formation energy is relative to Fe's fitted energy, antiferromagnetic distorted double hcp Cm and O₂'s fitted energy.", "Another structure of this formula, one built by analogy with a form of LaFeO₃, in space group R3c, lies 31 meV per atom above the crystal.", "The relaxed crystal is itself among the listed phases, one built by analogy with a form of SmFeO₃.", "Occupations of the d shells' natural orbitals, out of 1 for each spin, with U = 2.5 eV on Fe: Fe, majority 1.00 × 3, 0.99 × 2 and minority 0.28, 0.27, 0.10 × 2, 0.09.", "The band gap is indirect, from a point near k = (0.47, 0.39, 0.14) to the zone-boundary point k = (0, 0.5, 0.5). The least direct gap lies at the zone-boundary point k = (0, 0.5, 0.5). Here k is in the reciprocal axes of the conventional cell."]}, "run_times": {"relaxation_and_ground_state": ["r²SCAN+U single point, 28 runs (20 atoms, spin-polarised): from 41 s (36 k-points, light settings) to 2.2 min (36 k-points) on 4 vCPUs (Intel Xeon), summing to 39 min.", "r²SCAN+U single point, 19 runs (spin-polarised): from 13 s (20 atoms, 36 k-points, light settings) to 81 s (20 atoms, 180 k-points) on 16 vCPUs, summing to 11 min.", "r²SCAN+U relaxation, 4 runs (20 atoms, spin-polarised): from 84 s (36 k-points, 7 steps) to 19 min (180 k-points, 17 steps) on 16 vCPUs (Intel Xeon), summing to 27 min.", "r²SCAN+U search for the lowest filling of the orbitals (20 atoms, 18 k-points, spin-polarised, light settings): 2.2 min on 4 vCPUs (Intel Xeon).", "r²SCAN+U single point with band energies, 2 runs (20 atoms, 180 k-points, spin-polarised): 2.5 min (bands at 42 k-points) and 2.8 min (bands at 93 k-points) on 16 vCPUs (Intel Xeon).", "r²SCAN+U single point with band energies (20 atoms, 24 k-points, bands at 14 k-points, spin-polarised): 2.3 min on 4 vCPUs (Intel Xeon).", "r²SCAN+U+SOC single point with band energies, 2 runs (20 atoms, 24 k-points): 3.0 min (bands at 14 k-points) and 17 min (with a search for the band edges over many further k-points) on 16 vCPUs (Intel Xeon).", "Together these used 20 vCPU-hours."]}}